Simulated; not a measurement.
{"subject": "Diffusion of Ru's own atoms along the coincidence interface of Ru(0001) with O-terminated α-quartz SiO2(0001)", "series": ["Solutes and the host's own atoms diffusing along the coincidence interface of Ru(0001) with O-terminated α-quartz SiO2(0001), in which the moving element changes", "Diffusion of the host's own atoms along interfaces of Ru (hcp), in which the liner or cap changes"], "method": "Plane-wave PAW r²SCAN, at a cutoff of 540 eV, with no spin–orbit coupling, zero-point energy, tunnelling or entropy. The periodic cell has 159 sites and one defect, 9.8 Å from its images. Its size is fixed, as are the atoms at its second interface, 14.3 Å away through the Ru and 11.1 Å on the other side. The perfect crystal's cell has 96 sites, and meshes that are about as dense. A learned potential proposed the defect's forms and the hops between them, some of several atoms at once, from 4.5 Å into the Ru, where heights are negative, to 1.0 Å beyond the interface. An optimiser of ours then relaxed on r²SCAN's forces the forms that might be lowest, and the forms and saddles of the lowest routes, aiming at 0.03 eV/Å, on 6 k-points and with a Gaussian smearing of 0.25 eV. Those runs had no spin. For some lesser hop it found only a path that stays under the route's top, and no saddle. Hops in which atoms pass from site to site in a ring round the cell were left out. Each relaxed hop was traced from end to end, in steps that move no atom by more than about 1 Å, so a short one may have no points but its ends and its top. No frequencies were calculated. Each energy is a single point on 31 k-points, with a search for lower electronic states, extrapolated from a smearing of 0.15 eV. There the program solves a few k-points and interpolates to the rest, and the search's trials take a coarser mesh. The other methods are such single points on r²SCAN's deciding structures, on 31 k-points, scaled to their own volume of Ru: PBEsol (510 eV, lengths × 0.9954) and RPBE (510 eV, lengths × 1.0116). Lengths, charges and moments are r²SCAN's. A route is a chain of hops that carries the defect on without end, at least partly along the named direction, and its migration barrier is its highest point over that defect's lowest form. An activation energy adds the cost of forming that defect, with the host's atoms taken from or given to the perfect crystal.", "known_errors": "In random cases without a gap, a second search, twice as hard and on another potential, changed the easiest direction's value by 0.03 eV on average (2% of the mean value), and by over 0.1 eV in 4 of 32, and the other direction's by 0.02 eV on average (1% of the mean value), and by over 0.1 eV in 3 of 32. In tests, mostly of metals' grain boundaries, a new search in a cell of about twice the area changed the easiest direction's value by 0.15 eV on average (8% of the mean value), and by over 0.1 eV in 7 of 12, and the other direction's by 0.13 eV on average (6% of the mean value), and by over 0.1 eV in 3 of 11. One ordered boundary or interface at 0 K isn't a real one, which is more disordered and has many routes.", "lab_check": "This sort missed its lab check, of activation energies along wires' interfaces. Differences between liners or caps were off by 0.39 eV, or 128% of their measured size. Real liners and caps are often amorphous, and ours are crystals.", "clean_interface": {"method": "r²SCAN", "surface_cells_of_wire_and_partner": [13, 4], "angle_between_their_shortest_lattice_vectors_deg": 13.9, "wire_strain_percent": 0, "partner_principal_strains_percent": [-0.9, -0.9], "wire_thickness_A": 14.3, "partner_thickness_A": 11.2, "wire_atoms_in_a_full_layer": 13, "wire_atoms_added_at_the_interface": 0, "wires_outer_layers": [{"atoms": 13, "spacing_from_the_partners_first_layer_A": 1.63}], "pairs_across_the_interface": {"Ru-O": {"shortest_A": 1.97, "within_2.54_A": {"pairs_per_nm2": 19.4, "mean_A": 2.16}}, "Ru-Si": {"shortest_A": 2.73, "within_3.08_A": {"pairs_per_nm2": 4.9, "mean_A": 2.97}}}, "work_of_parting_one_layer_within_the_wire_J_m2": 5.56, "found_by": "learned potentials' searches over translations and the number of the wire's atoms, with the lowest forms relaxed in r²SCAN. The orientation and termination were chosen, and the interface was kept sharp."}, "doubts": ["Some of these results are doubtful; see the notes after them."], "in_the_perfect_crystal": [{"defect": "the Ru vacancy", "searched": {"PET-MAD": {"starts": 5, "forms": 1, "paths": 2}, "r²SCAN": {"forms": 1, "paths": 1}}, "forms": [{"form": "A", "emptiest_Ru_site_before_it_was_emptied": {"neighbours_A": {"Ru": [2.64, 2.64, 2.64, 2.64, 2.64, 2.64, 2.7, 2.7, 2.7, 2.7, 2.7, 2.7]}, "next_atom_beyond_those_A": 3.78, "Voronoi_volume_A3": 13.5}, "nearest_atom_to_that_site_now_A": 2.61, "over_the_lowest_form_eV": {"r²SCAN": 0.0}}], "formation_energy_eV": {"r²SCAN": 2.89, "PBEsol": 3.11, "RPBE": 2.72}, "main_hops": [{"hop": 1, "between_forms": ["A", "A"], "atoms_that_move_A": [["Ru", 2.68]], "Ru_at_the_top": {"neighbours_A": {"Ru": [2.39, 2.44, 2.44, 2.55, 2.8, 2.81, 2.81, 2.81]}, "next_atom_beyond_those_A": 3.48, "Voronoi_volume_A3": 16.7, "Bader_charge_e": 0.09}, "top_over_its_two_ends_eV": {"r²SCAN": [2.38, 2.38]}, "top_over_the_lowest_form_eV": {"r²SCAN": 2.38}}], "lowest_route_in_any_direction": {"hops_in_a_repeat": 1, "repeat_A": 2.7, "highest_hop": 1, "migration_barrier_eV": {"r²SCAN": 2.38, "PBEsol": 2.45, "RPBE": 2.19}}}, {"defect": "the Ru interstitial", "searched": {"PET-MAD": {"starts": 44, "forms": 4, "paths": 1327}, "r²SCAN": {"forms": 4, "paths": 16, "further_tops_looked_at": 11}}, "forms": [{"form": "A", "Ru_atom_farthest_off_a_site": {"neighbours_A": {"Ru": [2.11, 2.21, 2.33, 2.38, 2.56, 2.64, 2.7, 2.8]}, "next_atom_beyond_those_A": 3.2, "Voronoi_volume_A3": 12.1, "from_the_nearest_Ru_site_A": 1.08, "Bader_charge_e": -0.03}, "host_atoms_well_off_their_sites": 2, "over_the_lowest_form_eV": {"r²SCAN": 0.0}}, {"form": "B", "Ru_atom_farthest_off_a_site": {"neighbours_A": {"Ru": [2.13, 2.14, 2.33, 2.34, 2.63, 2.64, 2.67, 2.68]}, "next_atom_beyond_those_A": 3.37, "Voronoi_volume_A3": 11.8, "from_the_nearest_Ru_site_A": 1.4, "Bader_charge_e": -0.05}, "host_atoms_well_off_their_sites": 1, "over_the_lowest_form_eV": {"r²SCAN": 0.0}}, {"form": "D", "Ru_atom_farthest_off_a_site": {"neighbours_A": {"Ru": [2.13, 2.13, 2.13]}, "next_atom_beyond_those_A": 2.67, "Voronoi_volume_A3": 11.5, "from_the_nearest_Ru_site_A": 1.56, "Bader_charge_e": 0.01}, "host_atoms_well_off_their_sites": 1, "over_the_lowest_form_eV": {"r²SCAN": 0.61}}], "formation_energy_eV": {"r²SCAN": 8.69, "PBEsol": 9.16, "RPBE": 8.12}, "main_hops": [{"hop": 1, "between_forms": ["A", "A"], "atoms_that_move_A": [["Ru", 0.69]], "Ru_at_the_top": {"neighbours_A": {"Ru": [2.11, 2.21, 2.33, 2.38, 2.56, 2.64, 2.7, 2.8]}, "next_atom_beyond_those_A": 3.2, "Voronoi_volume_A3": 12.1, "Bader_charge_e": -0.03}, "top": "Its higher end, as no barrier was found between the two.", "top_over_its_two_ends_eV": {"r²SCAN": [0.0, 0.0]}, "top_over_the_lowest_form_eV": {"r²SCAN": 0.0}}], "lowest_route_in_any_direction": {"hops_in_a_repeat": 6, "repeat_A": 12.79, "highest_hop": 1, "migration_barrier_eV": {"r²SCAN": 0.0, "PBEsol": 0.0, "RPBE": 0.0}}}], "at_the_interface": [{"defect": "the Ru vacancy", "searched": {"PET-MAD": {"starts": 58, "forms": 62, "paths": 696}, "r²SCAN": {"forms": 36, "paths": 22, "further_tops_looked_at": 18}}, "forms": [{"form": "A", "emptiest_Ru_site_before_it_was_emptied": {"height_A": -0.76, "neighbours_A": {"O": [2.07, 2.13]}, "next_atom_beyond_those_A": 2.55, "Voronoi_volume_A3": 12.5}, "nearest_atom_to_that_site_now_A": 1.71, "over_the_lowest_form_eV": {"r²SCAN": 0.0}}, {"form": "B", "emptiest_Ru_site_before_it_was_emptied": {"height_A": -0.76, "neighbours_A": {"O": [2.07, 2.13]}, "next_atom_beyond_those_A": 2.55, "Voronoi_volume_A3": 12.5}, "nearest_atom_to_that_site_now_A": 1.7, "host_atoms_well_off_their_sites": 1, "over_the_lowest_form_eV": {"r²SCAN": 0.02}}, {"form": "C", "emptiest_Ru_site_before_it_was_emptied": {"height_A": -0.91, "neighbours_A": {"O": [2.09]}, "next_atom_beyond_those_A": 2.52, "Voronoi_volume_A3": 13.1}, "nearest_atom_to_that_site_now_A": 2.06, "host_atoms_well_off_their_sites": 5, "over_the_lowest_form_eV": {"r²SCAN": 0.35}}, {"form": "D", "emptiest_Ru_site_before_it_was_emptied": {"height_A": -0.86, "neighbours_A": {"Ru": [2.54, 2.55, 2.56, 2.63, 2.64, 2.66, 2.71, 2.76, 2.8], "O": [2.71, 3.05]}, "next_atom_beyond_those_A": 3.2, "Voronoi_volume_A3": 15.0}, "nearest_atom_to_that_site_now_A": 2.52, "over_the_lowest_form_eV": {"r²SCAN": 0.38}}, {"form": "E", "emptiest_Ru_site_before_it_was_emptied": {"height_A": -0.85, "neighbours_A": {"O": [2.11], "Ru": [2.52, 2.57, 2.57, 2.58, 2.63, 2.71, 2.73, 2.74, 2.81]}, "next_atom_beyond_those_A": 3.1, "Voronoi_volume_A3": 14.0}, "nearest_atom_to_that_site_now_A": 2.13, "host_atoms_well_off_their_sites": 3, "over_the_lowest_form_eV": {"r²SCAN": 0.47}}, {"form": "F", "emptiest_Ru_site_before_it_was_emptied": {"height_A": -0.82, "neighbours_A": {"O": [2.35], "Ru": [2.54, 2.57, 2.59, 2.59, 2.65, 2.65, 2.76, 2.78, 2.83]}, "next_atom_beyond_those_A": 3.09, "Voronoi_volume_A3": 14.6}, "nearest_atom_to_that_site_now_A": 2.49, "over_the_lowest_form_eV": {"r²SCAN": 0.53}}, {"form": "G", "emptiest_Ru_site_before_it_was_emptied": {"height_A": -0.85, "neighbours_A": {"O": [2.11], "Ru": [2.52, 2.57, 2.57, 2.58, 2.63, 2.71, 2.73, 2.74, 2.81]}, "next_atom_beyond_those_A": 3.1, "Voronoi_volume_A3": 14.0}, "nearest_atom_to_that_site_now_A": 2.45, "over_the_lowest_form_eV": {"r²SCAN": 0.58}}, {"form": "H", "emptiest_Ru_site_before_it_was_emptied": {"height_A": -0.85, "neighbours_A": {"O": [2.11], "Ru": [2.52, 2.57, 2.57, 2.58, 2.63, 2.71, 2.73, 2.74, 2.81]}, "next_atom_beyond_those_A": 3.1, "Voronoi_volume_A3": 14.0}, "nearest_atom_to_that_site_now_A": 2.43, "host_atoms_well_off_their_sites": 3, "over_the_lowest_form_eV": {"r²SCAN": 0.58}}, {"form": "I", "emptiest_Ru_site_before_it_was_emptied": {"height_A": -0.85, "neighbours_A": {"O": [2.11], "Ru": [2.52, 2.57, 2.57, 2.58, 2.63, 2.71, 2.73, 2.74, 2.81]}, "next_atom_beyond_those_A": 3.1, "Voronoi_volume_A3": 14.0}, "nearest_atom_to_that_site_now_A": 2.44, "host_atoms_well_off_their_sites": 5, "over_the_lowest_form_eV": {"r²SCAN": 0.59}}, {"form": "J", "emptiest_Ru_site_before_it_was_emptied": {"height_A": -0.87, "neighbours_A": {"O": [2.19, 2.76], "Ru": [2.52, 2.55, 2.56, 2.58, 2.65, 2.67, 2.7, 2.71, 2.75]}, "next_atom_beyond_those_A": 3.11, "Voronoi_volume_A3": 13.3}, "nearest_atom_to_that_site_now_A": 2.41, "host_atoms_well_off_their_sites": 1, "over_the_lowest_form_eV": {"r²SCAN": 0.63}}, {"form": "K", "emptiest_Ru_site_before_it_was_emptied": {"height_A": -0.65, "neighbours_A": {"O": [2.22, 2.22]}, "next_atom_beyond_those_A": 2.55, "Voronoi_volume_A3": 13.4}, "nearest_atom_to_that_site_now_A": 2.29, "over_the_lowest_form_eV": {"r²SCAN": 0.74}}, {"form": "L", "emptiest_Ru_site_before_it_was_emptied": {"height_A": -0.65, "neighbours_A": {"O": [2.22, 2.22]}, "next_atom_beyond_those_A": 2.55, "Voronoi_volume_A3": 13.4}, "nearest_atom_to_that_site_now_A": 2.25, "host_atoms_well_off_their_sites": 1, "over_the_lowest_form_eV": {"r²SCAN": 0.93}}], "formation_energy_eV": {"r²SCAN": 0.49, "PBEsol": 0.52, "RPBE": 0.44}, "main_hops": [{"hop": 1, "between_forms": ["L", "K"], "atoms_that_move_A": [["O", 0.91]], "O_at_the_top": {"height_A": 1.13, "neighbours_A": {"Si": [1.62], "Ru": [1.95]}, "next_atom_beyond_those_A": 2.6, "Voronoi_volume_A3": 15.1, "Bader_charge_e": -1.34}, "top": "Its higher end, as no barrier was found between the two.", "top_over_its_two_ends_eV": {"r²SCAN": [0.0, 0.18]}, "top_over_the_lowest_form_eV": {"r²SCAN": 0.93}}, {"hop": 2, "between_forms": ["L", "G"], "atoms_that_move_A": [["Ru", 2.61]], "Ru_at_the_top": {"height_A": -0.47, "neighbours_A": {"O": [2.09, 2.12]}, "next_atom_beyond_those_A": 2.46, "Voronoi_volume_A3": 16.9, "Bader_charge_e": 0.58, "moment_muB": 1.29}, "top_over_its_two_ends_eV": {"r²SCAN": [0.71, 1.07]}, "top_over_the_lowest_form_eV": {"r²SCAN": 1.64}}, {"hop": 3, "between_forms": ["B", "K"], "atoms_that_move_A": [["Ru", 2.93]], "Ru_at_the_top": {"height_A": -0.72, "neighbours_A": {"O": [2.03, 2.08]}, "next_atom_beyond_those_A": 2.38, "Voronoi_volume_A3": 15.3, "Bader_charge_e": 0.53}, "top_over_its_two_ends_eV": {"r²SCAN": [2.25, 1.52]}, "top_over_the_lowest_form_eV": {"r²SCAN": 2.27}}, {"hop": 4, "between_forms": ["H", "C"], "atoms_that_move_A": [["Ru", 2.89], ["O", 0.92], ["O", 0.88], ["O", 0.88], ["O", 0.85]], "Ru_at_the_top": {"height_A": -0.77, "neighbours_A": {"O": [2.29], "Ru": [2.35, 2.37, 2.6, 2.81, 2.82]}, "next_atom_beyond_those_A": 3.2, "Voronoi_volume_A3": 17.7, "Bader_charge_e": 0.34, "moment_muB": 1.3}, "top_over_its_two_ends_eV": {"r²SCAN": [1.72, 1.96]}, "top_over_the_lowest_form_eV": {"r²SCAN": 2.31}}], "lowest_route_along_[2-1-10]": {"highest_hop": 4, "migration_barrier_eV": {"r²SCAN": 2.31, "PBEsol": 2.54, "RPBE": 2.15}}, "lowest_route_along_[01-10]": {"highest_hop": 4, "migration_barrier_eV": {"r²SCAN": 2.31, "PBEsol": 2.54, "RPBE": 2.15}}}, {"defect": "the Ru interstitial", "searched": {"PET-MAD": {"starts": 284, "forms": 81, "paths": 781}, "r²SCAN": {"forms": 19, "paths": 9, "further_tops_looked_at": 1}}, "forms": [{"form": "A", "Ru_atom_farthest_off_a_site": {"height_A": 1.38, "neighbours_A": {"O": [1.98, 2.03, 2.1, 2.1], "Ru": [2.27]}, "next_atom_beyond_those_A": 2.75, "Voronoi_volume_A3": 11.7, "from_the_nearest_Ru_site_A": 2.29, "Bader_charge_e": 1.03, "moment_muB": 0.52}, "host_atoms_well_off_their_sites": 1, "over_the_lowest_form_eV": {"r²SCAN": 0.0}}, {"form": "B", "Ru_atom_farthest_off_a_site": {"height_A": 1.36, "neighbours_A": {"O": [1.99, 2.07, 2.09, 2.1], "Ru": [2.26]}, "next_atom_beyond_those_A": 2.75, "Voronoi_volume_A3": 12.0, "from_the_nearest_Ru_site_A": 2.26, "Bader_charge_e": 1.03, "moment_muB": 0.59}, "host_atoms_well_off_their_sites": 1, "over_the_lowest_form_eV": {"r²SCAN": 0.12}}, {"form": "C", "Ru_atom_farthest_off_a_site": {"height_A": 1.27, "neighbours_A": {"O": [1.95, 2.01, 2.04, 2.16]}, "next_atom_beyond_those_A": 2.55, "Voronoi_volume_A3": 11.7, "from_the_nearest_Ru_site_A": 2.57, "Bader_charge_e": 0.99}, "host_atoms_well_off_their_sites": 3, "over_the_lowest_form_eV": {"r²SCAN": 0.18}}, {"form": "D", "Ru_atom_farthest_off_a_site": {"height_A": 0.97, "neighbours_A": {"O": [1.97, 2.04]}, "next_atom_beyond_those_A": 2.38, "Voronoi_volume_A3": 12.4, "from_the_nearest_Ru_site_A": 2.33, "Bader_charge_e": 0.69}, "host_atoms_well_off_their_sites": 3, "over_the_lowest_form_eV": {"r²SCAN": 0.25}}, {"form": "E", "Ru_atom_farthest_off_a_site": {"height_A": 0.96, "neighbours_A": {"O": [1.91, 1.95]}, "next_atom_beyond_those_A": 2.28, "Voronoi_volume_A3": 12.7, "from_the_nearest_Ru_site_A": 2.19, "Bader_charge_e": 0.75}, "host_atoms_well_off_their_sites": 2, "over_the_lowest_form_eV": {"r²SCAN": 0.27}}, {"form": "F", "Ru_atom_farthest_off_a_site": {"height_A": 1.27, "neighbours_A": {"O": [1.95, 2.01, 2.06, 2.16]}, "next_atom_beyond_those_A": 2.58, "Voronoi_volume_A3": 11.7, "from_the_nearest_Ru_site_A": 2.57, "Bader_charge_e": 0.98}, "host_atoms_well_off_their_sites": 2, "over_the_lowest_form_eV": {"r²SCAN": 0.28}}, {"form": "G", "Ru_atom_farthest_off_a_site": {"height_A": 1.3, "neighbours_A": {"O": [1.96, 1.97, 2.08, 2.17]}, "next_atom_beyond_those_A": 2.57, "Voronoi_volume_A3": 11.7, "from_the_nearest_Ru_site_A": 2.62, "Bader_charge_e": 0.99}, "host_atoms_well_off_their_sites": 4, "over_the_lowest_form_eV": {"r²SCAN": 0.3}}, {"form": "H", "Ru_atom_farthest_off_a_site": {"height_A": 0.94, "neighbours_A": {"O": [1.97, 2.04]}, "next_atom_beyond_those_A": 2.29, "Voronoi_volume_A3": 12.4, "from_the_nearest_Ru_site_A": 2.24, "Bader_charge_e": 0.69}, "host_atoms_well_off_their_sites": 2, "over_the_lowest_form_eV": {"r²SCAN": 0.38}}, {"form": "I", "Ru_atom_farthest_off_a_site": {"height_A": 1.1, "neighbours_A": {"O": [1.96, 2.05, 2.06, 2.25], "Ru": [2.46]}, "next_atom_beyond_those_A": 2.55, "Voronoi_volume_A3": 11.5, "from_the_nearest_Ru_site_A": 2.43, "Bader_charge_e": 0.89}, "host_atoms_well_off_their_sites": 1, "over_the_lowest_form_eV": {"r²SCAN": 0.75}}, {"form": "J", "Ru_atom_farthest_off_a_site": {"height_A": 0.81, "neighbours_A": {"O": [2.07, 2.14, 2.25], "Ru": [2.18]}, "next_atom_beyond_those_A": 2.59, "Voronoi_volume_A3": 11.9, "from_the_nearest_Ru_site_A": 1.72, "Bader_charge_e": 0.68}, "host_atoms_well_off_their_sites": 3, "over_the_lowest_form_eV": {"r²SCAN": 0.85}}, {"form": "K", "Ru_atom_farthest_off_a_site": {"height_A": 0.82, "neighbours_A": {"O": [2.01, 2.29, 2.35], "Ru": [2.21, 2.42, 2.6]}, "next_atom_beyond_those_A": 2.89, "Voronoi_volume_A3": 12.0, "from_the_nearest_Ru_site_A": 2.09, "Bader_charge_e": 0.61}, "host_atoms_well_off_their_sites": 5, "over_the_lowest_form_eV": {"r²SCAN": 1.05}}, {"form": "L", "Ru_atom_farthest_off_a_site": {"height_A": 0.77, "neighbours_A": {"O": [1.95, 1.98, 2.41], "Ru": [2.25, 2.31]}, "next_atom_beyond_those_A": 2.77, "Voronoi_volume_A3": 11.8, "from_the_nearest_Ru_site_A": 1.84, "Bader_charge_e": 0.8}, "host_atoms_well_off_their_sites": 5, "over_the_lowest_form_eV": {"r²SCAN": 1.15}}, {"form": "M", "Ru_atom_farthest_off_a_site": {"height_A": 0.64, "neighbours_A": {"O": [2.08, 2.13], "Ru": [2.24, 2.24]}, "next_atom_beyond_those_A": 2.78, "Voronoi_volume_A3": 12.6, "from_the_nearest_Ru_site_A": 1.94, "Bader_charge_e": 0.55}, "host_atoms_well_off_their_sites": 2, "over_the_lowest_form_eV": {"r²SCAN": 1.24}}], "formation_energy_eV": {"r²SCAN": 1.02, "PBEsol": 1.4, "RPBE": 1.54}, "main_hops": [{"hop": 1, "between_forms": ["J", "M"], "atoms_that_move_A": [["Ru", 0.84]], "Ru_at_the_top": {"height_A": 0.64, "neighbours_A": {"O": [2.08, 2.13], "Ru": [2.24, 2.24]}, "next_atom_beyond_those_A": 2.78, "Voronoi_volume_A3": 12.6, "Bader_charge_e": 0.55}, "top": "Its higher end, as no barrier was found between the two.", "top_over_its_two_ends_eV": {"r²SCAN": [0.39, 0.0]}, "top_over_the_lowest_form_eV": {"r²SCAN": 1.24}}, {"hop": 2, "between_forms": ["K", "L"], "atoms_that_move_A": [["Ru", 1.83], ["O", 1.25], ["O", 0.82]], "Ru_at_the_top": {"height_A": 0.9, "neighbours_A": {"O": [2.06, 2.16, 2.16], "Ru": [2.21]}, "next_atom_beyond_those_A": 2.5, "Voronoi_volume_A3": 11.9, "Bader_charge_e": 0.79, "moment_muB": 1.11}, "top_over_its_two_ends_eV": {"r²SCAN": [0.26, 0.16]}, "top_over_the_lowest_form_eV": {"r²SCAN": 1.31}}, {"hop": 3, "between_forms": ["I", "K"], "atoms_that_move_A": [["O", 1.19], ["O", 0.9], ["O", 0.89]], "O_at_the_top": {"height_A": 1.17, "neighbours_A": {"Si": [1.64]}, "next_atom_beyond_those_A": 2.1, "Voronoi_volume_A3": 14.3, "Bader_charge_e": -1.37, "moment_muB": 0.04}, "top_over_its_two_ends_eV": {"r²SCAN": [0.62, 0.32]}, "top_over_the_lowest_form_eV": {"r²SCAN": 1.37}}, {"hop": 4, "between_forms": ["M", "B"], "atoms_that_move_A": [["Ru", 1.9]], "Ru_at_the_top": {"height_A": 0.75, "neighbours_A": {"O": [2.09, 2.13], "Ru": [2.15]}, "next_atom_beyond_those_A": 2.38, "Voronoi_volume_A3": 12.3, "Bader_charge_e": 0.65, "moment_muB": 0.78}, "top_over_its_two_ends_eV": {"r²SCAN": [0.44, 1.56]}, "top_over_the_lowest_form_eV": {"r²SCAN": 1.68}}], "lowest_route_along_[2-1-10]": {"hops_in_a_repeat": 8, "repeat_A": {"[2-1-10]": 6.76, "[01-10]": 7.03}, "highest_hop": 4, "migration_barrier_eV": {"r²SCAN": 1.68, "PBEsol": 1.54, "RPBE": 1.36}}, "lowest_route_along_[01-10]": {"hops_in_a_repeat": 8, "repeat_A": {"[2-1-10]": 6.76, "[01-10]": 7.03}, "highest_hop": 4, "migration_barrier_eV": {"r²SCAN": 1.68, "PBEsol": 1.54, "RPBE": 1.36}}}], "result": {"in the perfect crystal": {"carried_in_r²SCAN_by": "the Ru vacancy", "activation_energy_eV": {"r²SCAN": 5.27, "PBEsol": 5.57, "RPBE": 4.91}}, "along [2-1-10]": {"carried_in_r²SCAN_by": "the Ru interstitial", "activation_energy_eV": {"r²SCAN": 2.69, "PBEsol": 2.94, "RPBE": 2.59}}, "along [01-10]": {"carried_in_r²SCAN_by": "the Ru interstitial", "activation_energy_eV": {"r²SCAN": 2.69, "PBEsol": 2.94, "RPBE": 2.59}}, "easiest_direction_less_the_perfect_crystal_eV": {"r²SCAN": -2.58, "PBEsol": -2.63, "RPBE": -2.32}, "agreement": "The methods agree on the sign. In r²SCAN, PBEsol and RPBE the activation energy is lower along the interface. They span 0.31 eV, or 12% of the largest.", "log10_rates": {"about": "The common logarithm of (kT/h) exp(−E/kT), per second, with that activation energy as E. The prefactor is assumed, and entropies and correlation are left out, so it may be off by a few powers of ten.", "at_100_C": {"easiest direction": {"r²SCAN": -23.4, "PBEsol": -26.8, "RPBE": -22.1, "spread": 4.7}, "perfect crystal": {"r²SCAN": -58.3, "PBEsol": -62.3, "RPBE": -53.4, "spread": 8.9}}, "at_400_C": {"easiest direction": {"r²SCAN": -7.0, "PBEsol": -8.9, "RPBE": -6.2, "spread": 2.7}, "perfect crystal": {"r²SCAN": -26.3, "PBEsol": -28.6, "RPBE": -23.6, "spread": 5.0}}}}, "structures": {"of": "the Ru interstitial, at the interface, relaxed in r²SCAN", "cell_A": [[9.4652, 2.342, 0.0], [-6.7608, 7.0261, 0.0], [0.3336, -0.0335, 25.4261]], "interface_at_z_A": 12.71, "symbols": "Si Si Si Si O O O O O O O O Ru Ru Ru Ru Ru Ru Ru Ru Ru Ru Ru Ru Ru O O O O O O O O Si Si Si Si O O O O O O O O Si Si Si Si O O O O O O O O Si Si Si Si O O O O O O O O Si Si Si Si O O O O O O O O Ru Ru Ru Ru Ru Ru Ru Ru Ru Ru Ru Ru Ru Ru Ru Ru Ru Ru Ru Ru Ru Ru Ru Ru Ru Ru Ru Ru Ru Ru Ru Ru Ru Ru Ru Ru Ru Ru Ru Ru Ru Ru Ru Ru Ru Ru Ru Ru Ru Ru Ru Ru Ru Ru Ru Ru Ru Ru Ru Ru Ru Ru Ru Ru Ru Ru Ru Ru Ru Ru Ru Ru Ru Ru Ru Ru Ru Ru Ru", "lowest_form_A": [[6.59, 3.06, 21.91], [3.56, 6.03, 21.89], [2.09, 1.33, 21.9], [-1.09, 5.08, 21.99], [6.25, 1.89, 23.03], [3.45, 4.64, 22.68], [-4.71, 7.05, 22.89], [-0.81, 3.86, 23.06], [-1.66, 6.23, 23.01], [1.81, 2.61, 22.83], [3.22, 7.2, 22.99], [6.55, 4.45, 22.73], [-5.98, 7.07, 24.67], [-0.62, 2.4, 24.72], [-1.95, 4.68, 24.68], [-3.4, 7.06, 24.59], [2.08, 2.41, 24.73], [0.69, 4.68, 24.7], [-0.6, 7.06, 24.65], [4.86, 2.37, 24.68], [3.46, 4.68, 24.66], [2.1, 7.04, 24.68], [7.45, 2.32, 24.74], [6.18, 4.69, 24.66], [4.69, 7.06, 24.67], [-2.27, 8.05, 13.44], [1.52, 4.82, 13.64], [8.82, 2.2, 13.58], [-3.0, 3.58, 13.6], [0.37, 7.1, 13.72], [3.52, 3.31, 14.24], [-4.58, 5.68, 13.71], [-0.52, 2.48, 14.03], [0.96, 5.97, 14.7], [4.4, 2.06, 14.75], [-3.77, 4.6, 14.62], [-0.36, 0.99, 14.68], [5.86, 2.6, 15.18], [2.19, 6.55, 15.56], [1.25, 1.11, 15.15], [-2.64, 5.35, 15.51], [-0.04, 5.17, 15.67], [3.71, 1.31, 16.01], [4.76, 6.1, 15.64], [8.32, 2.96, 16.03], [6.82, 2.58, 16.48], [3.41, 6.03, 16.49], [2.18, 1.17, 16.53], [-1.42, 4.98, 16.49], [-0.02, 8.12, 17.09], [3.13, 4.52, 17.0], [-4.83, 6.83, 17.28], [-1.54, 3.47, 17.05], [-1.42, 5.98, 17.75], [1.72, 2.42, 17.43], [3.46, 6.94, 17.82], [6.42, 3.69, 17.58], [-0.75, 7.34, 18.3], [2.36, 3.73, 18.17], [-5.53, 5.98, 18.47], [-2.23, 2.6, 18.23], [4.83, 1.2, 18.92], [1.23, 4.65, 18.87], [2.63, 9.07, 19.06], [6.12, 5.83, 18.98], [0.37, 7.05, 19.42], [3.36, 3.29, 19.34], [-4.39, 5.79, 19.59], [-1.1, 2.1, 19.26], [1.16, 5.79, 20.04], [4.32, 2.22, 20.06], [-3.56, 4.54, 20.18], [-0.42, 0.89, 20.09], [5.55, 3.03, 20.69], [2.63, 6.18, 20.56], [0.98, 1.36, 20.72], [-2.11, 4.93, 20.76], [0.36, 5.33, 21.35], [3.54, 1.39, 21.19], [5.06, 6.26, 21.38], [8.05, 2.75, 21.27], [8.52, 3.18, 1.29], [-2.32, 3.18, 1.3], [-3.66, 5.54, 1.26], [1.76, 0.84, 1.28], [0.4, 3.18, 1.32], [-0.96, 5.54, 1.28], [-2.3, 7.86, 1.28], [3.11, 3.18, 1.3], [1.75, 5.52, 1.27], [0.4, 7.87, 1.32], [5.81, 3.21, 1.31], [4.46, 5.53, 1.28], [3.08, 7.88, 1.31], [-6.36, 7.1, 3.43], [-0.96, 2.41, 3.44], [-2.32, 4.76, 3.41], [-3.65, 7.1, 3.42], [1.76, 2.41, 3.43], [0.4, 4.76, 3.42], [-0.96, 7.1, 3.43], [4.45, 2.41, 3.43], [3.1, 4.76, 3.43], [1.75, 7.09, 3.43], [7.16, 2.42, 3.44], [5.8, 4.76, 3.43], [4.46, 7.1, 3.42], [8.51, 3.2, 5.56], [-2.31, 3.2, 5.56], [-3.66, 5.54, 5.56], [1.76, 0.86, 5.57], [0.4, 3.2, 5.56], [-0.96, 5.54, 5.56], [-2.31, 7.88, 5.56], [3.11, 3.2, 5.56], [1.75, 5.54, 5.57], [0.4, 7.88, 5.56], [5.81, 3.2, 5.57], [4.46, 5.55, 5.56], [3.1, 7.88, 5.57], [0.4, 0.09, 7.68], [-0.96, 2.42, 7.69], [-2.3, 4.77, 7.7], [-3.64, 7.11, 7.7], [1.75, 2.42, 7.69], [0.39, 4.77, 7.69], [-0.97, 7.11, 7.7], [4.46, 2.42, 7.7], [3.11, 4.77, 7.7], [1.74, 7.11, 7.7], [7.16, 2.43, 7.7], [5.8, 4.76, 7.7], [4.46, 7.11, 7.7], [8.52, 3.23, 9.81], [-2.31, 3.2, 9.82], [-3.64, 5.56, 9.84], [1.79, 0.85, 9.81], [0.4, 3.2, 9.8], [-0.97, 5.59, 9.86], [-2.32, 7.9, 9.91], [3.11, 3.22, 9.82], [1.77, 5.56, 9.81], [0.37, 7.89, 9.83], [5.8, 3.2, 9.87], [4.46, 5.54, 9.84], [3.1, 7.88, 9.8], [-6.4, 7.09, 11.79], [-0.94, 2.45, 11.87], [-2.31, 4.68, 11.86], [-3.69, 7.03, 12.0], [1.54, 2.9, 14.09], [0.43, 4.79, 11.8], [-0.87, 7.1, 12.02], [4.43, 2.52, 11.91], [3.07, 4.8, 11.87], [1.71, 7.15, 11.82], [7.24, 2.47, 11.87], [5.83, 4.82, 11.9], [4.45, 7.16, 11.83], [1.75, 2.4, 11.89]], "top_of_the_easiest_route_A": [[6.59, 3.06, 21.91], [3.56, 6.03, 21.89], [2.09, 1.33, 21.9], [-1.09, 5.08, 21.99], [6.25, 1.89, 23.03], [3.45, 4.64, 22.68], [-4.71, 7.05, 22.89], [-0.81, 3.86, 23.06], [-1.66, 6.23, 23.01], [1.81, 2.61, 22.83], [3.22, 7.2, 22.99], [6.55, 4.45, 22.73], [-5.98, 7.07, 24.67], [-0.62, 2.4, 24.72], [-1.95, 4.68, 24.68], [-3.4, 7.06, 24.59], [2.08, 2.41, 24.73], [0.69, 4.68, 24.7], [-0.6, 7.06, 24.65], [4.86, 2.37, 24.68], [3.46, 4.68, 24.66], [2.1, 7.04, 24.68], [7.45, 2.32, 24.74], [6.18, 4.69, 24.66], [4.69, 7.06, 24.67], [-2.14, 7.23, 13.8], [1.65, 4.62, 13.57], [8.67, 2.17, 13.61], [-2.99, 3.48, 13.63], [0.53, 6.95, 13.61], [3.61, 2.56, 13.82], [-4.88, 5.3, 13.86], [-0.39, 2.36, 13.86], [1.02, 5.73, 14.59], [4.44, 1.52, 14.76], [-3.88, 4.36, 14.7], [-0.46, 0.97, 14.7], [5.75, 2.35, 15.21], [2.14, 6.34, 15.58], [1.07, 1.0, 15.37], [-2.82, 5.17, 15.62], [-0.17, 5.08, 15.47], [3.57, 1.19, 16.08], [4.73, 5.76, 15.71], [8.13, 3.05, 16.0], [6.69, 2.54, 16.5], [3.34, 5.82, 16.53], [2.08, 1.02, 16.66], [-1.46, 4.89, 16.43], [0.02, 8.11, 17.17], [2.99, 4.32, 17.01], [-4.87, 6.63, 17.33], [-1.52, 3.39, 17.05], [-1.37, 5.93, 17.67], [1.66, 2.22, 17.66], [3.41, 6.76, 17.84], [6.28, 3.67, 17.58], [-0.75, 7.26, 18.31], [2.3, 3.58, 18.26], [-5.58, 5.81, 18.51], [-2.26, 2.52, 18.21], [4.82, 1.09, 18.96], [1.2, 4.52, 18.97], [2.61, 8.92, 19.12], [6.15, 5.77, 19.01], [0.37, 6.95, 19.42], [3.39, 3.24, 19.38], [-4.42, 5.69, 19.63], [-1.13, 1.95, 19.2], [1.17, 5.72, 20.07], [4.34, 2.16, 20.07], [-3.54, 4.47, 20.21], [-0.42, 0.81, 20.1], [5.58, 2.98, 20.67], [2.64, 6.15, 20.56], [0.98, 1.32, 20.71], [-2.09, 4.91, 20.76], [0.38, 5.34, 21.41], [3.56, 1.36, 21.22], [5.08, 6.22, 21.43], [8.07, 2.74, 21.31], [8.52, 3.19, 1.29], [-2.32, 3.2, 1.3], [-3.66, 5.56, 1.26], [1.76, 0.85, 1.28], [0.4, 3.19, 1.32], [-0.96, 5.56, 1.28], [-2.3, 7.88, 1.27], [3.12, 3.2, 1.3], [1.75, 5.54, 1.27], [0.4, 7.88, 1.32], [5.81, 3.22, 1.31], [4.46, 5.54, 1.27], [3.09, 7.89, 1.3], [-6.36, 7.14, 3.43], [-0.96, 2.44, 3.43], [-2.32, 4.79, 3.4], [-3.65, 7.13, 3.42], [1.76, 2.44, 3.43], [0.41, 4.79, 3.41], [-0.96, 7.13, 3.42], [4.45, 2.44, 3.42], [3.1, 4.79, 3.42], [1.75, 7.12, 3.42], [7.17, 2.45, 3.43], [5.8, 4.8, 3.42], [4.46, 7.13, 3.41], [8.52, 3.24, 5.56], [-2.31, 3.26, 5.54], [-3.66, 5.6, 5.56], [1.76, 0.91, 5.56], [0.4, 3.25, 5.56], [-0.96, 5.59, 5.56], [-2.31, 7.93, 5.56], [3.11, 3.25, 5.56], [1.75, 5.59, 5.55], [0.4, 7.93, 5.55], [5.81, 3.25, 5.56], [4.46, 5.6, 5.55], [3.11, 7.93, 5.56], [0.41, 0.15, 7.69], [-0.97, 2.47, 7.66], [-2.3, 4.84, 7.7], [-3.64, 7.17, 7.71], [1.76, 2.5, 7.68], [0.39, 4.86, 7.67], [-0.96, 7.18, 7.71], [4.48, 2.48, 7.66], [3.11, 4.86, 7.67], [1.75, 7.19, 7.69], [7.16, 2.49, 7.68], [5.8, 4.83, 7.68], [4.46, 7.18, 7.67], [8.52, 3.28, 9.82], [-2.32, 3.27, 9.81], [-3.65, 5.64, 9.86], [1.78, 0.93, 9.82], [0.32, 3.29, 9.71], [-0.98, 5.66, 9.86], [-2.3, 7.97, 9.87], [3.17, 3.32, 9.74], [1.76, 5.63, 9.78], [0.38, 7.97, 9.81], [5.83, 3.27, 9.84], [4.47, 5.63, 9.83], [3.12, 7.96, 9.81], [-6.45, 7.11, 11.88], [-0.93, 2.49, 11.86], [-2.34, 4.74, 11.89], [-3.48, 7.12, 12.0], [1.75, 2.71, 11.65], [0.45, 4.83, 11.78], [-0.92, 7.19, 12.13], [4.41, 2.57, 11.87], [3.04, 4.88, 11.85], [1.7, 7.18, 11.81], [7.22, 2.52, 11.87], [5.84, 4.88, 11.88], [4.45, 7.22, 11.88], [1.82, 1.55, 13.46]]}, "notes_on_the_results": {"doubts": ["For the Ru vacancy, at the interface: at its highest point in either direction the two sides have sheared by 0.5 Å, which one defect couldn't do to a wide interface, so that barrier may depend on the cell's width.", "For the Ru interstitial, at the interface: the host can rebuild around it into a structure that is 0.06 eV lower in r²SCAN, at the relaxations' settings. That was set aside, so its forms here are only metastable, and a route through rebuilt ones might have a lower top."]}, "run_times": ["search for forms and paths on the learned potential PET-MAD, 4 runs (97 to 160 atoms): 34 to 8,215 s each on 16 vCPUs (AMD EPYC, Intel Xeon).", "r²SCAN relaxations of forms, paths and saddles in the DFT code, 128 runs (158 to 160 atoms): 45 to 18,142 s each on 16 vCPUs (AMD EPYC, AMD EPYC 9755, Intel Xeon, Intel Xeon 6975P-C, Intel Xeon Platinum 8375C, Intel Xeon Platinum 8488C).", "search for forms and paths on the learned potential PET-MAD, 48 runs (95 to 160 atoms): 3 to 4,727 s each on 8 vCPUs (AMD EPYC, Intel Xeon).", "r²SCAN single point, with a search for lower electronic states, in the DFT code, 36 runs (97 to 160 atoms): 33 to 103 s each on one H100.", "PBEsol stresses of the perfect crystal, for its lattice, in the DFT code (2 atoms): 13 s on 16 vCPUs (AMD EPYC).", "PBEsol single point, with a search for lower electronic states, in the DFT code, 6 runs (158 to 160 atoms): 26 to 35 s each on one H100.", "RPBE stresses of the perfect crystal, for its lattice, in the DFT code (2 atoms): 13 s on 16 vCPUs (AMD EPYC).", "RPBE single point, with a search for lower electronic states, in the DFT code, 6 runs (158 to 160 atoms): 26 to 45 s each on one H100.", "PBEsol single point, with a search for lower electronic states, in the DFT code (159 atoms): 32 s on one H200.", "RPBE single point, with a search for lower electronic states, in the DFT code (159 atoms): 28 s on one H200.", "r²SCAN relaxations of forms, paths and saddles in the DFT code, 33 runs (95 to 97 atoms): 220 to 13,677 s each on 8 vCPUs (AMD EPYC, AMD EPYC 9755, Intel Xeon).", "r²SCAN single point, with a search for lower electronic states, in the DFT code, 2 runs (95 atoms): 861 to 1,353 s each on 8 vCPUs (Intel Xeon).", "PBEsol single point, with a search for lower electronic states, in the DFT code, 5 runs (95 to 97 atoms): 311 to 764 s each on 8 vCPUs (AMD EPYC, AMD EPYC 9755).", "RPBE single point, with a search for lower electronic states, in the DFT code, 5 runs (95 to 97 atoms): 395 to 741 s each on 8 vCPUs (AMD EPYC, AMD EPYC 9755).", "r²SCAN single point, with a search for lower electronic states, in the DFT code (96 atoms): 357 s on 16 vCPUs (AMD EPYC)."]}